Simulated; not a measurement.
{"formula": "Ta6WFe", "space_group": "I4/mmm", "property": "magnetocrystalline anisotropy and orbital moments", "method": {"name": "r²SCAN with spin–orbit coupling, in the projected form, by second variation, summed by tetrahedra", "program": "dft", "known_error": "On 20 ferromagnetic metals in our tests, given their measured structures and orders, it had the measured easy direction for 16 and the anisotropy constant within a factor of two for 10, but another order can reverse its sign. r²SCAN has no unique form for spins that can tilt. On 60 random magnets with small cells, in the DFT code but with smearing, older PAW data and coarser k-meshes, the spin–orbit part in its multicollinear form, which we trust less, differed from the projected form's by a median of 21%, and had the other sign for 6. In the projected form, second variation came within 10% of self-consistent runs for 56 of the 58 of those that had both."}, "notes": ["In the calculated order, spins are opposed in all of the Fe–Fe pairs at 4.52 Å and in none at 6.39 Å. The real crystal's pattern can be another.", "The anisotropy is for 0 K, and includes the dipolar energy. We haven't tested the orbital moments against measurements.", "An element's sites are numbered as they come in the structure.", "The remaining notes are on the crystal's structure and ground state.", "r²SCAN puts the magnetic metals Cr, Fe and Co too low in energy beside many of their compounds, so one that has been made can seem unstable, most of all where that element is among its competing phases.", "r²SCAN can give a metal moments that are too large, or that the real one lacks, and can choose the wrong order."], "caution": "Some of these results are doubtful; see the notes after them.", "values": {"anisotropy_constant_MJ_per_m3": 0.051, "anisotropy_energy_meV_per_magnetic_atom": 0.043, "easy_axis": "[1 −1 0]", "hard_axis": "[110]", "direction_is_clear_of_the_k_point_error": false, "orbital_moments_μB": {"spins along [1 −1 0]": {"Ta1": -0.012, "Fe": 0.06}, "spins along c": {"Ta1": -0.009, "Fe": 0.068}}}, "structure": {"cell": {"a": 4.521, "c": 13.215}, "sites": [["Ta", "4e", 0, 0, 0.2487], ["Ta", "8g", 0, 0.5, 0.1182], ["W", "2a", 0, 0, 0], ["Fe", "2b", 0, 0, 0.5]], "relaxed_in": "r²SCAN", "starting_structure": "a guess, made by putting other elements into a known structure and scaling its cell"}, "ground_state": {"method": "r²SCAN", "program": "dft", "energy_above_hull_meV_per_atom": 44, "magnetic_order": "antiferromagnetic", "kind_of_order_is_decided_in_this_method": false}, "notes_on_the_results": {"notes": ["Spin–orbit coupling is added to the collinear state by second variation. In r²SCAN the spin moments within atomic spheres are Ta1 ±0.03, Fe ±1.79 μB.", "The easiest direction comes out as [1 −1 0]. Spins along c cost 0.043 meV per magnetic atom more, and along [110], the hardest, 0.081. The barrier between the first two is K = 0.051 MJ/m³, to within about 0.030 from the k-points and how they are summed. K is too near its error, so which direction is easier isn't settled. The order has less symmetry than the crystal, and this is for the domain whose spins are reversed by the shortest step along [1 −1 1] and kept by that along [111].", "In meV per magnetic atom, the energy along c less that along [1 −1 0] is made of +0.049 from spin–orbit coupling in second variation with smearing, −0.002 from removing the smearing and −0.004 from the dipolar fields between the atoms (without a sample's shape). Half the change in each element's spin–orbit energy is Ta +0.693, W −0.528, Fe −0.086. That splits what two elements cause together equally between them, and would add up to the first part if second order were exact.", "Orbital moments are means over a site's atoms, projected on orthogonalised (Löwdin) atomic orbitals, in second variation, and positive where parallel to the atom's spin.", "The elements' parts nearly cancel, so second variation may be far off a self-consistent result.", "The dipolar part is summed over the spin density of the run without spin–orbit coupling. It leaves out each atom's field on itself, taking an atom to be all the points that lie nearest to it.", "In its projected form, r²SCAN sees the spin density only along the direction that is being tested, so a tilt of the spins away from that direction has no exchange field.", "The finest k-mesh has 1,296 points. The directions' energies are summed on it by tetrahedra, which have no smearing but converge more slowly with the k-mesh. The density, the spin and orbital moments and the elements' shares have a Gaussian smearing of 0.1 eV. The PAW data and the cutoff, of 561 eV, are the defaults of the DFT code.", "The remaining notes are on the crystal's structure and ground state.", "The magnetic order is undecided, since the lowest states are too close to rank with confidence."]}, "run_times": {"this_property": ["r²SCAN single point (16 atoms, 162 k-points, spin-polarised): 60 s on 8 vCPUs (Intel Xeon).", "NumPy and SciPy, dipolar sum over the spin density: 8 s on 8 vCPUs (Intel Xeon).", "r²SCAN single point with force-theorem magnetic anisotropy, continued from the converged state (16 atoms, 162 k-points, 1,296-point k-mesh for the non-self-consistent bands, spin-polarised): 11 min on 8 vCPUs (Intel Xeon).", "Together these used 94 vCPU-minutes."]}}